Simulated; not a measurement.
{"formula": "TiTaCrIr", "space_group": "F-43m", "property": "Bader charges", "method": {"name": "r²SCAN, with Bader's analysis of the density", "program": "our DFT code", "known_error": "In our tests on over 100 crystals, our DFT code's and VASP's mean charges of an element differed by 0.01 e in the median, and by about 0.3 e at most, in perchlorates, where our DFT code's match a calculation with all the electrons."}, "notes": ["A Bader charge is not an oxidation state: in a salt it's usually smaller, and in an alloy it also counts how the atoms share the space.", "Our own script averages the atoms' charges, and gives any maximum of the density on a bond between two like atoms of a non-metal or metalloid to those atoms.", "Electrons between the atoms, as in an electride, count as an atom's unless the density has a maximum there.", "The values leave out spin–orbit coupling.", "The remaining notes are on the crystal's structure and ground state.", "r²SCAN puts the magnetic metals Cr, Fe and Co too low in energy beside many of their compounds, so one that has been made can seem unstable, most of all where that element is among its competing phases."], "structure": {"cell": {"a": 6.186}, "sites": [["Ti", "4a", 0, 0, 0], ["Ta", "4b", 0.5, 0.5, 0.5], ["Cr", "4c", 0.25, 0.25, 0.25], ["Ir", "4d", 0.75, 0.75, 0.75]], "relaxed_in": "r²SCAN", "starting_structure": "a calculated one from the Alexandria database"}, "values": {"mean_charges_e": {"Ti": 1.42, "Ta": 1.01, "Cr": -0.1, "Ir": -2.33}, "mean_basin_volumes_Å3": {"Ti": 9.2, "Ta": 14.0, "Cr": 13.1, "Ir": 22.8}}, "ground_state": {"method": "r²SCAN", "program": "our DFT code", "energy_above_hull_meV_per_atom": 55, "magnetic_order": "none"}, "run_times": {"this_property": ["Our DFT code, r²SCAN single point with Bader charges (4 atoms, 15×15×15 k-mesh): 21 s on 4 vCPUs (AMD EPYC)."]}}